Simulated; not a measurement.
{"formula": "Hg2Os2O7", "space_group": "Fd-3m", "property": "band gap", "method": {"name": "HSE06, without phonons or spin–orbit coupling", "program": "dft", "known_error": "In our one test on a magnet of a 4d or 5d metal HSE06's gap was about 2 eV wider than the measured one, and in 44 magnetic insulators of 3d metals it missed by 0.7 eV on average."}, "notes": ["Whether the gap is direct is judged in the zone of the magnetic cell, which is twice as large as the crystal's primitive cell and folds its bands.", "HSE06 with spin–orbit coupling isn't set up here for magnets.", "Spin–orbit coupling, which is left out, may change this gap.", "The remaining notes are on the crystal's structure and ground state.", "Without a U, r²SCAN can turn an insulating oxide or halide with moments into a metal.", "The magnetic orders were compared without spin–orbit coupling, which is strong on Os, and can change which is lowest.", "r²SCAN can give a metal moments that are too large, or that the real one lacks, and can choose the wrong order."], "caution": "Some of these results are doubtful; see the notes after them.", "structure": {"origin_choice": 2, "cell": {"a": 10.285}, "sites": [["Hg", "16c", 0, 0, 0], ["Os", "16d", 0.5, 0.5, 0.5], ["O", "8a", 0.125, 0.125, 0.125], ["O", "48f", 0.4348, 0.125, 0.125]], "relaxed_in": "r²SCAN", "starting_structure": "a calculated one from the Materials Project"}, "values": {"band_gap_eV": 0.8, "gap_type": "indirect", "least_direct_gap_eV": 0.9, "band_gap_with_spin_orbit_eV": null}, "ground_state": {"method": "r²SCAN", "program": "dft", "energy_above_hull_meV_per_atom": 0, "band_gap_eV": 0.0, "band_gap_with_spin_orbit_eV": 0.0, "magnetic_order": "antiferromagnetic"}, "notes_on_the_results": {"notes": ["HSE06 can hold up moments and open a false gap in a compound of a 4d or 5d metal that is really a metal, as many ruthenates and molybdates are.", "The structure was relaxed as a metal's, since r²SCAN leaves it no gap.", "The remaining notes are on the crystal's structure and ground state.", "In its magnetic order, a distortion shifts atoms by up to 0.06 Å, which is averaged out in the structure that is given."]}, "run_times": {"this_property": ["HSE06 single point with band energies, 3 runs (44 atoms, 18 k-points, spin-polarised): from 2.3 min (bands at 5 k-points) to 2.7 min (bands at 8 k-points) on 32 vCPUs (AMD EPYC), summing to 7.3 min.", "PBEsol+U single point, 6 runs (44 atoms, 4 k-points, spin-polarised): 12 to 17 s each on 4 vCPUs (AMD EPYC), summing to 90 s.", "PBEsol+U search for the lowest filling of the orbitals (44 atoms, 4 k-points, spin-polarised, light settings): 15 s on 4 vCPUs (AMD EPYC).", "Together these used 4.0 vCPU-hours."]}}